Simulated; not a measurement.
{"formula": "SrF2", "space_group": "Fm-3m", "property": "the band gap in LAK, TASK, mTASK or HLE17, semilocal stand-ins for a hybrid", "method": {"name": "a meta-GGA made for gaps, starting from the crystal as relaxed in r²SCAN", "program": "VASP 6.6.1", "settings": {"functional": "LAK"}, "run_in": "LAK", "in_general": "Each meta-GGA is self-consistent on the ground state's structure and magnetic order, without spin–orbit coupling. In our tests against measured gaps, mean errors for s–p semiconductors and wide-gap insulators were: TASK +0.1 and −0.5 eV, mTASK +0.4 and +0.5, LAK −0.2 and −2.4, HLE17 −0.3 and −1.7, and r²SCAN −0.6 and −2.5. All were low for oxides with empty d shells, and TASK averaged −0.7 in oxides and fluorides. VASP gives the levels, and our own scripts find the band edges. Any check in GPAW calls Libxc through a wrapper of our own for LAK and HLE17, and makes some of its PAW files afresh."}, "structure": {"cell": {"a": 5.791}, "sites": [["Sr", "4a", 0, 0, 0], ["F", "8c", 0.25, 0.25, 0.25]], "relaxed_in": "r²SCAN", "starting_structure": "a measured one from the Crystallography Open Database"}, "values": {"band_gap_in_LAK_in_eV": 7.29, "excess_of_the_least_direct_gap_over_the_band_gap_in_LAK_in_eV": 0.11}, "notes_on_the_results": {"notes": ["Band gap in LAK, by VASP, on the structure that r²SCAN gave: 7.29 eV, indirect, from X to Γ. The least direct gap is 7.41 eV, at Γ.", "Band gap in r²SCAN itself, by our DFT code in the ground state: 7.60 eV, indirect, from X to Γ."]}, "run_times": {"this_calculation": ["VASP, LAK ground state and band-edge search (3 atoms, 6×6×6 k-mesh): 25 s on 16 vCPUs (AMD EPYC)."]}}